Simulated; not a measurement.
{"formula": "Pd6CuGa2", "space_group": "P4_2/mnm", "property": "optical response and colour of a metal", "method": {"name": "r²SCAN", "program": "dft", "known_error": "In our tests on 21 metals, its reflectance near 633 nm missed the measured one by 4 percentage points in the median, but by 19 to 28 in copper, TiN and AuAl₂, and in an earlier test by 38 in VN."}, "notes": ["The spectrum is that of independent particles, without local fields or spin–orbit coupling. The free electrons' damping isn't calculated, but taken as 0.1 eV. The transitions between bands are smeared by 0.1 eV, and their lifetimes, which would smooth peaks and dips, are left out.", "A reflectance is a flat surface's at normal incidence, and the colour is that of its mirror reflection in daylight. They and ε are means over polarisations. The film is free-standing and has that mean ε, and the sunlight is AM1.5G. The sphere is far smaller than the wavelength, and a value for a range is a mean over photon energy.", "The lowest plasmon is taken as the first energy at which ε₁ rises through zero with an ε₂ under 2, or under 5 if that zero is sharp."], "structure": {"cell": {"a": 7.903, "c": 4.106}, "sites": [["Pd", "4f", 0.3693, 0.3693, 0], ["Pd", "8i", 0.0236, 0.3236, 0], ["Cu", "2a", 0, 0, 0], ["Ga", "4g", 0.3041, 0.6959, 0]], "relaxed_in": "r²SCAN", "starting_structure": "a calculated one from the Alexandria database"}, "values": {"unscreened_plasma_energy_of_free_electrons_eV": 5.42, "least_unscreened_plasma_energy_over_polarisations_eV": 5.06, "polarisation_of_plasmon_and_onset": "none, as they are those of the mean ε", "lowest_plasmon_eV": null, "interband_onset_eV": null, "reflectance_percent": {"450 nm": 56, "550 nm": 61, "633 nm": 62, "650 nm": 62}, "permittivity_at_633_nm": {"ε1": -8.0, "ε2": 18}, "interband_ε2": {"0.5 eV": 57, "0.75 eV": 43, "1 eV": 33, "1.25 eV": 27, "1.5 eV": 22, "2 eV": 17, "3 eV": 9.2, "5 eV": 6.0}, "plasmonic_quality_−ε1/ε2_at_633_nm": 0.45, "colour_CIELAB": {"L*": 82, "a*": 0, "b*": 4, "C*": 4}, "sunlight_absorbed_by_an_opaque_piece_percent": 34, "daylight_through_a_10_nm_film_percent": 27, "width_of_hyperbolic_range_eV": 0.0, "absorption_of_a_small_sphere_in_water_um2_per_um3": {"400 to 700 nm": 21, "700 to 1350 nm": 4.9}, "mean_interband_ε2_from_800_to_2500_nm": 34}, "ground_state": {"method": "r²SCAN", "program": "dft", "energy_above_hull_meV_per_atom": 11, "magnetic_order": "none"}, "notes_on_the_results": {"notes": ["The free electrons' plasma energy is 5.42 eV (5.6 across c and 5.1 along c). The mean ε₁ first rises through zero at 4.64 eV, but with an ε₂ of 5.8 that is too damped to count as a plasmon. The mean ε has no plasmon up to 24 eV.", "The mean ε₂ of the transitions between bands is already over 1 at 0.3 eV, the lowest energy that is looked at, so no onset is given.", "At 633 nm, depending on the polarisation, it reflects 60% across c and 66% along c, a contrast of 5 points by the unrounded values.", "The absorption of a small sphere of it in water has no strong, clear peak between 0.5 and 5 eV, but rises to 67 μm² per μm³ by 5 eV. The sphere's plasmon needs ε₁ near −3.5 and a small ε₂.", "From 5.52 eV to 5.85 eV, ε₁ is negative for one polarisation and positive for another, and that is the widest of several such stretches. But to count as hyperbolic it has to be larger in size than ε₂ in both, and no such range is 0.05 eV wide. Within that stretch it comes nearest at 5.74 eV, where ε is 0.15 + 5.3i across c and −0.16 + 5.5i along c."]}, "run_times": {"this_property": ["r²SCAN single point with independent-particle optics (18 atoms, 224 k-points, 112-point k-mesh for the optics, 295 bands, k·p interpolation between the k-points): 6.7 min on 4 vCPUs (Intel Xeon)."]}}